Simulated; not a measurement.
{"formula": "BaTa2O6", "space_group": "P-31m", "property": "dielectric response", "method": {"name": "r²SCAN perturbation theory, at 0 K", "program": "dft", "known_error": "In our tests against measurements, in r²SCAN, electronic permittivities under 5, in transition metals' compounds, were typically 10% off (4 crystals), and static ones under 20 were 4% off (85, mostly measured at room temperature)."}, "notes": ["The indices and the reflectance, at normal incidence, hold well below the gap and above the vibrations, and the polarisability is by Clausius and Mossotti's relation. A single permittivity is a mean over directions, and the single index and the reflectance follow from the mean electronic permittivity. The principal indices are listed lowest first, and the birefringence is their spread.", "Tensors have x along a and y in the plane of a and b, and a Born tensor is that of the atom at its site's listed position, with a row for each direction of the field.", "The listed frequencies are harmonic, at Γ and transverse, with each degenerate set given once. Stability away from Γ wasn't calculated.", "The values leave out spin–orbit coupling.", "The remaining notes are on the crystal's structure and ground state.", "In a wide-gap oxide of Ti, V, Nb, Ta, Mo or W, the gap in r²SCAN is typically 0 to 15% below the measured edge of absorption, by our tests."], "caution": "Some of these results are doubtful; see the notes after them.", "values": {"static_permittivity": 15.4, "electronic_permittivity": 3.7, "ionic_permittivity": 11.7, "refractive_index": 1.92, "principal_refractive_indices": [1.76, 2.001, 2.001], "birefringence": 0.24, "reflectance_below_the_gap": 0.1, "electronic_polarisability_Å3_per_formula_unit": 15.9, "static_permittivity_tensor": [[18.3, 0, 0], [0, 18.3, 0], [0, 0, 9.49]], "electronic_permittivity_tensor": [[4.0, 0, 0], [0, 4.0, 0], [0, 0, 3.1]], "born_charges_e": [{"site": "Ba", "mean": 2.92, "tensor": [[2.63, 0, 0], [0, 2.63, 0], [0, 0, 3.48]]}, {"site": "Ta", "mean": 5.72, "tensor": [[6.86, 0, 0], [0, 6.86, 0], [0, 0, 3.44]]}, {"site": "O", "mean": -2.39, "tensor": [[-1.57, 0, -0.75], [0, -3.88, 0], [-0.62, 0, -1.73]]}], "infrared_active_frequencies_cm-1": [84, 99, 218, 293, 422, 501, 537], "permittivity_that_each_adds": [2.28, 1.55, 0.04, 4.29, 2.92, 0.07, 0.54], "other_optical_frequencies_cm-1": [18, 176, 229, 246, 508, 542, 644, 715, 774], "highest_polar_longitudinal_frequency_cm-1": 702}, "measured": ["Measured on BaTa2O6 (phase not stated): static permittivity 22 (film, sputtered).", "Measured on BaTa2O6 (phase not stated): static permittivity 22 (film)."], "structure": {"cell": {"a": 5.351, "c": 5.679}, "sites": [["Ba", "1a", 0, 0, 0], ["Ta", "2d", "1/3", "2/3", 0.5], ["O", "6k", 0.3953, 0, 0.303]], "relaxed_in": "r²SCAN", "starting_structure": "a calculated one from the Alexandria database"}, "ground_state": {"method": "r²SCAN", "program": "dft", "energy_above_hull_meV_per_atom": 17, "magnetic_order": "none"}, "notes_on_the_results": {"notes": ["Of the 11.7 that the ions add to the mean permittivity, 4.29 comes from the vibration at 293 cm⁻¹ (kinetic energy 83% O and 17% Ta), 2.92 from that at 422 cm⁻¹ (95% O) and 2.28 from that at 84 cm⁻¹ (77% Ba and 18% Ta). The polar vibrations' mean frequency, weighted by what each adds and taken over inverse squares, is 146 cm⁻¹.", "The lowest optical vibration's kinetic energy is 100% Ta, and the highest one's 100% O.", "The lowest frequency is too near zero to tell whether the crystal would distort, since for such a vibration a real one under 20 cm⁻¹ can't be told from an imaginary one.", "The structure's symmetry forbids piezoelectricity.", "The remaining notes are on the crystal's structure and ground state.", "The crystal lies 17 meV per atom above another structure of this formula, one built by analogy with a form of BaNb₂O₆, in space group Pbam."]}, "run_times": {"this_property": ["r²SCAN DFPT Γ-point phonons, permittivity and Born charges with their ground state (9 atoms, 81 k-points, further k-points of its own for the field's response): 13 s on 16 vCPUs (AMD EPYC)."]}}